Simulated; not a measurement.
{"formula": "LaTi4(PO4)6", "space_group": "P1", "property": "magnetic ground state among collinear orders", "method": {"name": "r²SCAN+U (U = 1.4 eV on Ti)", "program": "dft", "known_error": "On oxides and halides with a U in our tests, it told rightly whether a magnet has a net moment or is an antiferromagnet in 158 of 184, missed measured ordered moments by 0.3 μB on average, and gave an order to 10 of 11 that really have none. Its competing phases and elements may have used one too. Put on one zero, their energies agreed within 0.13 meV per atom in nine of ten, but about one magnetic run in fifty ended in another state."}, "notes": ["The moments are spins alone, and a site's is that within a sphere whose radius is about 0.4 of its atom's shortest bond.", "A label such as Ti3 counts that element's sites, in the structure's order.", "A U can give moments to a compound with one d electron that really has none, as it does the metal SrVO₃, and VO₂, whose ions really pair."], "caution": "Some of these results are doubtful; see the notes after them.", "values": {"magnetic_order": "ferromagnetic", "kind_of_order_is_decided_in_this_method": false, "net_moment_μB_per_formula_unit": 1.0, "magnetisation_T": 0.026, "site_moments_μB": {"Ti3": 0.67}, "list_of_orders": [{"order": "parallel spins", "energy_meV_per_magnetic_atom": 0}, {"order": "spins opposed in all of the Ti3–Ti3 pairs at 8.30 Å, none at 8.32 Å and none at 8.95 Å", "energy_meV_per_magnetic_atom": 0.1}, {"order": "spins opposed in all of the Ti3–Ti3 pairs at 8.30 Å, all at 8.32 Å and all at 8.95 Å", "energy_meV_per_magnetic_atom": 0.1}, {"order": "spins opposed in none of the Ti3–Ti3 pairs at 8.30 Å, all at 8.32 Å and none at 8.95 Å", "energy_meV_per_magnetic_atom": 0.1}]}, "structure": {"cell": {"a": 8.301, "b": 8.319, "c": 8.945, "alpha": 90.08, "beta": 117.55, "gamma": 119.94}, "sites": [["La", "1a", -0.0159, -0.0091, -0.0067], ["Ti", "1a", 0.2605, 0.644, 0.9396], ["Ti", "1a", 0.2663, 0.144, 0.45], ["Ti", "1a", 0.6655, 0.841, 0.5528], ["Ti", "1a", 0.676, 0.352, 0.0649], ["P", "1a", 0.179, 0.4551, 0.2472], ["P", "1a", 0.1866, 0.2508, 0.7589], ["P", "1a", 0.459, 0.0287, 0.2426], ["P", "1a", 0.47, 0.9631, 0.756], ["P", "1a", 0.7516, 0.751, 0.2446], ["P", "1a", 0.7569, 0.5285, 0.7578], ["O", "1a", 0.1183, 0.2479, 0.2584], ["O", "1a", 0.1777, 0.2033, 0.5876], ["O", "1a", 0.2287, 0.4816, 0.0998], ["O", "1a", 0.2498, 0.4591, 0.801], ["O", "1a", 0.2691, 0.8431, 0.0825], ["O", "1a", 0.3047, 0.8154, 0.7982], ["O", "1a", 0.344, 0.2192, 0.9133], ["O", "1a", 0.3401, 0.9871, 0.5766], ["O", "1a", 0.3389, 0.1127, 0.2676], ["O", "1a", 0.3713, 0.6013, 0.4258], ["O", "1a", 0.5519, 0.3706, 0.5835], ["O", "1a", 0.5823, 0.778, 0.0962], ["O", "1a", 0.5805, 0.9952, 0.4104], ["O", "1a", 0.6031, 0.8906, 0.7449], ["O", "1a", 0.6206, 0.1775, 0.1976], ["O", "1a", 0.6375, 0.1599, 0.8998], ["O", "1a", 0.6905, 0.5438, 0.1949], ["O", "1a", 0.7117, 0.5196, 0.9066], ["O", "1a", 0.7801, 0.7968, 0.4215], ["O", "1a", 0.8188, 0.7309, 0.7359], ["O", "1a", 0.9461, 0.5089, 0.8034], ["O", "1a", 0.9612, 0.1075, 0.7337], ["O", "1a", 0.9733, 0.8948, 0.2584], ["O", "1a", 0.9817, 0.4653, 0.1969]], "relaxed_in": "r²SCAN+U (U = 1.4 eV on Ti)", "starting_structure": "a guess, made by putting other elements into another crystal's structure, and relaxing or resizing it with learned potentials"}, "ground_state": {"method": "r²SCAN+U", "program": "dft", "energy_above_hull_meV_per_atom": 7}, "notes_on_the_results": {"notes": ["By their coarse meshes of k-points, the list's energies can be several meV off.", "The magnetic order is undecided, since the lowest states are too close to rank with confidence. One of them has opposed spins and no net moment, and the values are for another. The spins lie 8.3 Å or more apart and hardly couple, so they would be paramagnetic at all but the lowest temperatures.", "This is the lowest state found from nine collinear starts. The list's distances and energies, per magnetic atom, are from rougher runs with fewer k-points, on the structure relaxed from parallel spins. With the full k-points, and relaxed only where that promised a gain, the best other state lies within 0.1 meV per magnetic atom of it. The list leaves out further states, from +0.1 up. The atoms that count as magnetic here are 1/4 of the Ti.", "The electrons with a U may settle in several states, and this is the lowest that a search found in this cell."]}}